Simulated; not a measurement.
{"formula": "La2Zn", "space_group": "I4/mmm", "property": "relaxed structure and formation energy", "method": {"name": "r²SCAN", "program": "dft", "known_error": "On alloys and other crystals with few anions or none in our tests, it missed measured formation enthalpies by 0.05 eV per atom and volumes by 1.5% on average. Its competing phases and elements may have used any of our builds. Put on one zero, their energies agreed within 0.13 meV per atom in nine of ten, but about one magnetic run in fifty ended in another state."}, "notes": ["A learned potential took the relaxation's first steps, and DFT finished it. No distortion of lower symmetry was looked for, except any that an order of spins or orbitals brings, so the crystal may be unstable against one.", "The hull is built from a list of measured and predicted phases of these elements, in the same method. Most of those were relaxed by a learned potential and then loosely by DFT, which in a few left the potential's cell as it was.", "The states at the Fermi level are averaged over about 0.1 eV.", "The formation energy is relative to double hcp La and hcp Zn.", "r²SCAN can give a metal moments that are too large, or that the real one lacks, and can choose the wrong order."], "caution": "Some of these results are doubtful; see the notes after them.", "values": {"formation_energy_eV_per_atom": -0.242, "energy_above_hull_meV_per_atom": 0, "cohesive_energy_eV_per_atom": 3.35, "band_gap_eV": 0.0, "states_at_fermi_level_per_eV_per_atom": 0.7, "unenhanced_sommerfeld_coefficient_mJ_per_K2_per_mol_of_atoms": 1.66, "density_g_per_cm3": 6.26, "volume_Å3_per_atom": 30.35, "magnetic_order": "ferromagnetic", "kind_of_order_is_decided_in_this_method": false, "net_moment_μB_per_formula_unit": 0.93, "dimensions_of_bonding": 3, "is_polar": false, "nearest_neighbours_Å": {"La–Zn": 3.23}, "neighbours": {"La": "4 Zn at 3.23 Å and 9 La (1 at 3.51, 4 at 3.81 and 4 at 3.84 Å)", "Zn": "8 La at 3.23 Å [cube]"}, "shortest_distances_of_other_pairs_Å": {"Zn–Zn": 3.84}, "lowest_mixture_of_other_formulas": [{"formula": "La5Zn3", "space_group": "P4/mmm", "share_of_atoms": 0.889, "formation_energy_eV_per_atom": -0.261, "structure_is_from": "Alexandria"}, {"formula": "La", "share_of_atoms": 0.111}], "energy_above_that_mixture_meV_per_atom": -10}, "structure": {"cell": {"a": 3.835, "c": 12.378}, "sites": [["La", "4e", 0, 0, 0.3584], ["Zn", "2a", 0, 0, 0]], "relaxed_in": "r²SCAN", "before_relaxation": {"source": "a calculated one from the Alexandria database", "space_group": "I4/mmm", "cell": {"a": 3.823, "c": 12.397}, "sites": [["La", "4e", 0, 0, 0.3563], ["Zn", "2a", 0, 0, 0]]}}, "notes_on_the_results": {"notes": ["A rougher run with slight opposed spins ended close enough in energy to parallel spins that those may not be the lowest, so the kind of order isn't decided.", "Learned potentials relaxed some other structures of this formula and put them higher, and DFT didn't calculate them, so one may still be lower. The nearest are in space groups C2/c and R32, and are estimated to lie about 55 and 175 meV per atom higher.", "The relaxed crystal is itself among the listed phases, one built by analogy with a form of La₂Mg."]}, "run_times": {"relaxation_and_ground_state": ["The learned potential PET-MAD, first guess at the structure, which DFT may not use (3 atoms): 15 s on 4 vCPUs (AMD EPYC).", "r²SCAN single point, 10 runs: from 6 s (3 atoms, 100 k-points, spin-polarised) to 24 s (6 atoms, 486 k-points, spin-polarised) on 4 vCPUs (AMD EPYC), summing to 2.2 min.", "r²SCAN single point, 3 runs (spin-polarised, light settings): from 10 s (6 atoms, 288 k-points) to 13 s (12 atoms, 128 k-points) on 16 vCPUs (AMD EPYC), summing to 34 s.", "r²SCAN relaxation (3 atoms, 400 k-points, spin-polarised, 4 steps): 12 s on 4 vCPUs (AMD EPYC).", "r²SCAN relaxation (3 atoms, 2,304 k-points, spin-polarised, 4 steps): 18 s on 16 vCPUs (AMD EPYC).", "r²SCAN single point with band energies (3 atoms, 2,304 k-points, bands at 210 k-points, spin-polarised): 12 s on 16 vCPUs (AMD EPYC).", "Together these used 28 vCPU-minutes."]}}